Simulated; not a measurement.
{"formula": "Mg2MnO4", "space_group": "Cmmm", "property": "band gap and magnetic moments under pressure", "method": {"name": "r²SCAN+U (U = 1.7 eV on Mn), from cells of slightly less and more volume with the shape and atoms relaxed, at 0 K", "program": "dft", "known_error": "In our tests of r²SCAN on nine mostly stiff crystals without moments, the gap's dE/d ln V was on average 1.0 eV from the measured one and its dE/dP 7 meV per GPa, though a soft crystal's error per GPa can be many times that, and those tests say nothing of a magnet's slopes."}, "notes": ["The remaining notes are on the crystal's structure and ground state.", "In our tests on oxides, the gap in r²SCAN with a U missed measured ones by 0.5 eV on average, and was about as often too wide as too narrow.", "r²SCAN+U can choose the wrong magnetic order, or give one to a crystal that really has none."], "structure": {"cell": {"a": 5.943, "b": 8.339, "c": 2.906}, "sites": [["Mg", "4e", 0.25, 0.25, 0], ["Mn", "2c", 0.5, 0, 0.5], ["O", "4g", 0.289, 0, 0], ["O", "4j", 0, 0.2723, 0.5]], "relaxed_in": "r²SCAN+U (U = 1.7 eV on Mn)", "starting_structure": "a calculated one from the Alexandria database"}, "values": {"gap_slope_with_pressure_meV_per_GPa": 18.0, "gap_slope_with_log_volume_eV": -2.38, "least_direct_gap_slope_with_log_volume_eV": -1.61, "log_moment_slope_with_log_volume": 0.3, "hydrostatic_bulk_modulus_GPa": 132}, "ground_state": {"method": "r²SCAN+U", "program": "dft", "energy_above_hull_meV_per_atom": 9, "band_gap_eV": 2.99, "magnetic_order": "antiferromagnetic"}, "notes_on_the_results": {"notes": ["With 2% less and more volume (steps of 0.02 in ln V), and the shape and atoms relaxed, in the same magnetic order, the pressure changes by +2.75 and −2.54 GPa, which is a bulk modulus of 132 GPa. Each 1% of volume changes a by 0.43%, b by 0.32% and c by 0.25%.", "The r²SCAN+U gap changes by +47 meV when squeezed and by −48 meV when stretched, so dE/d ln V is −2.38 eV and dE/dP is 18.0 meV per GPa.", "The least direct gap changes by +31 meV when squeezed and by −33 meV when stretched, so its dE/d ln V is −1.61 eV and its dE/dP is 12.1 meV per GPa.", "The integral of the spin density's size, which is 0.49 μB per atom, changes by −0.58% when squeezed and by +0.61% when stretched, so d ln m/d ln V is 0.30.", "The remaining notes are on the crystal's structure and ground state.", "The crystal lies 9 meV per atom above another structure of this formula, one built by analogy with a form of Mg₂TiO₄, in space group P4_122."]}, "run_times": {"this_property": ["r²SCAN+U relaxation in a fixed cell, 6 runs (14 atoms, 270 k-points, spin-polarised): from 11 s (2 steps) to 18 s (4 steps) on 16 vCPUs (AMD EPYC), summing to 87 s.", "r²SCAN+U single point with band energies, 3 runs (14 atoms, 270 k-points, spin-polarised): from 10 s (bands at 59 k-points) to 12 s (bands at 57 k-points) on 16 vCPUs (AMD EPYC), summing to 34 s.", "Together these used 32 vCPU-minutes."]}}